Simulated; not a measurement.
{"formula": "BaAuIn6", "space_group": "P4/mmm", "property": "electric field gradients and quadrupole couplings", "method": {"name": "r²SCAN", "program": "dft", "known_error": "These runs use's own PAW data, which differ from the ground state's."}, "notes": ["The gradients are for atoms at rest. Vzz is the tensor's principal value of largest size. A coupling is the size of eQVzz/h, for the isotope's tabulated quadrupole moment Q (Stone, IAEA, INDC(NDS)-0833, 2021). A site's number counts its element's sites in the structure's order.", "Spin–orbit coupling is left out, which can move the gradients at and beside Au and In. In our tests it moved some heavy elements' by next to nothing, and Bi's in Bi₂Se₃ by over half.", "At Ba, In1 and In2, a coarser mesh of k-points may change the gradient by up to a quarter, or by 0.04 × 10²¹ V/m² where it is small."], "caution": "Some of these results are doubtful; see the notes after them.", "values": {"sites": {"Ba": {"Vzz_1e21_V_per_m2": 3.04, "asymmetry": 0.0, "isotope": "137Ba", "quadrupole_coupling_size_MHz": 17.3, "highest_NQR_line_MHz": 8.67}, "Au": {"Vzz_1e21_V_per_m2": 4.43, "asymmetry": 0.0, "Vzz_axis": "along c", "isotope": "197Au", "quadrupole_coupling_size_MHz": 58.7, "highest_NQR_line_MHz": 29.3}, "In1": {"Vzz_1e21_V_per_m2": -2.6, "asymmetry": 0.0, "isotope": "115In", "quadrupole_coupling_size_MHz": 48.6, "highest_NQR_line_MHz": 8.1}, "In2": {"Vzz_1e21_V_per_m2": -6.92, "asymmetry": 0.78, "isotope": "115In", "quadrupole_coupling_size_MHz": 129, "highest_NQR_line_MHz": 20.4}}}, "structure": {"cell": {"a": 4.954, "c": 8.973}, "sites": [["Ba", "1a", 0, 0, 0], ["Au", "1b", 0, 0, 0.5], ["In", "2h", 0.5, 0.5, 0.1554], ["In", "4i", 0, 0.5, 0.3326]], "relaxed_in": "r²SCAN", "starting_structure": "a calculated one from the Alexandria database"}, "ground_state": {"method": "r²SCAN", "program": "dft", "energy_above_hull_meV_per_atom": 8, "magnetic_order": "none"}, "notes_on_the_results": {"notes": ["At Au, a coarser mesh of k-points changes the gradient by 17%.", "By Löwdin's projections in the DFT code, Au's d orbitals hold 9.61 electrons, and dxy + dx²−y² − (dxz + dyz)/2 − dz² is −0.02, with z along the axis of Vzz. These counts move charge from anions to cations, so they compare only between sites with like neighbours, and to about 0.03 electron. A positive imbalance makes Vzz more positive, but uneven p orbitals, which aren't counted, often outweigh it.", "The gradient at Au is less sure than the known error says. Those of linear gold(I) were 11 to 38% too small, and those of square-planar gold(III) up to 1.9 mm/s off, most of all where the measured one is near zero."]}, "run_times": {"this_property": ["r²SCAN single point with electric field gradients (8 atoms, 1,728 k-points): 91 s on 4 vCPUs (Intel Xeon).", "r²SCAN single point with electric field gradients on a coarser k-mesh as a check (8 atoms, 810 k-points): 26 s on 4 vCPUs (Intel Xeon).", "r²SCAN single point (8 atoms, 392 k-points): 24 s on 4 vCPUs (AMD EPYC).", "Together these used 9.4 vCPU-minutes."]}}